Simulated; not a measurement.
{"formula": "C22H30MgN4O12", "space_group": "P-1", "property": "refractive index and optical absorption", "method": {"name": "r²SCAN+rVV10 by independent particles, moved to HSE06's gap, without excitons, local fields, phonons or spin–orbit coupling", "program": "dft", "known_error": "In our tests on three crystals of molecules or rare-gas atoms the refractive index was 6 to 9% too high, partly because their relaxed cells are denser than the measured ones."}, "notes": ["Local fields, which are strong in a molecule or a molecular ion, would lower the index most along its bonds, and can halve the birefringence, though they hardly changed a carbonate's.", "The onsets rest on HSE06's gap, which is too narrow in such crystals, and leave out excitons, which lower a real edge and so take back much of that error, or reverse it. In our two tests, that gap lay 0.3 and 0.4 eV above the measured edge of absorption.", "Coordinates of k are in the reciprocal axes of the conventional cell.", "The remaining notes are on the crystal's structure and ground state.", "In a crystal of molecules, the gap in r²SCAN+rVV10 was typically 35 to 45% narrower than by G₀W₀ in our tests."], "structure": {"cell": {"a": 7.414, "b": 8.182, "c": 10.909, "alpha": 73.21, "beta": 76.49, "gamma": 81.15}, "sites": [["N", "2i", 0.3058, 0.5014, 0.4701], ["N", "2i", 0.3212, 0.5433, 0.9516], ["H", "2i", -0.0111, 0.7287, 0.5852], ["H", "2i", 0.0035, 0.1512, 0.7472], ["H", "2i", 0.0649, 0.485, 0.8374], ["H", "2i", 0.1358, 0.3629, 0.1606], ["H", "2i", 0.123, 0.5423, 0.2255], ["H", "2i", 0.1577, 0.876, 0.5146], ["H", "2i", 0.2057, 0.161, 0.7664], ["H", "2i", 0.2077, 0.6839, 0.6337], ["H", "2i", 0.292, 0.1733, 0.5138], ["H", "2i", 0.3255, 0.9197, 0.0827], ["H", "2i", 0.335, 0.1021, 0.9851], ["H", "2i", 0.3215, 0.4431, 0.5645], ["H", "2i", 0.36, 0.4162, 0.9841], ["H", "2i", 0.3864, 0.8749, 0.8584], ["H", "2i", 0.4371, -0.0065, 0.3599], ["Mg", "1a", 0, 0, 0], ["C", "2i", 0.0863, 0.4979, 0.1498], ["C", "2i", 0.1384, 0.7398, 0.5515], ["C", "2i", 0.168, 0.6119, 0.0207], ["C", "2i", 0.2088, 0.6568, 0.4411], ["C", "2i", 0.3713, 0.2296, 0.4174], ["C", "2i", 0.3903, 0.4052, 0.3797], ["C", "2i", 0.4247, 0.6227, 0.8285], ["C", "2i", 0.4524, 0.1298, 0.3319], ["C", "2i", 0.4476, 0.7974, 0.7916], ["C", "2i", 0.4594, 0.3362, 0.7821], ["C", "2i", 0.5046, 0.5194, 0.7429], ["O", "2i", 0.0957, 0.0962, 0.8009], ["O", "2i", 0.099, 0.7592, 0.9796], ["O", "2i", 0.1774, 0.7263, 0.3304], ["O", "2i", 0.2477, 0.0202, 0.0446], ["O", "2i", 0.3903, 0.2878, 0.7054], ["O", "2i", 0.4822, 0.2465, 0.8943]], "relaxed_in": "r²SCAN+rVV10", "starting_structure": "a measured one from the Crystallography Open Database"}, "values": {"refractive_index_at_long_wavelengths": 1.7, "electronic_permittivity": 2.89, "refractive_index_at_589_nm": 1.74, "refractive_index_at_589_nm_by_polarisation": {"at 20° from a": 1.58, "at 33° from b": 1.8, "at 37° from c": 1.83}, "birefringence_at_long_wavelengths": 0.215, "birefringence_at_589_nm": 0.252, "abbe_number": 23, "onset_of_direct_absorption_at_1_per_μm_eV": 4.59, "onset_above_band_gap_eV": 0.02, "onset_of_direct_absorption_at_10_per_μm_eV": 4.59, "direct_absorption_at_589_nm_per_μm": 0, "efficiency_of_an_ideal_solar_cell_0.5_μm_thick_by_direct_absorption_percent": 0.0}, "ground_state": {"method": "r²SCAN+rVV10", "program": "dft", "energy_above_hull_meV_per_atom": 122, "magnetic_order": "none"}, "notes_on_the_results": {"notes": ["Every transition is moved up by 0.80 eV, which makes the least direct gap 4.59 eV, as in HSE06. The band gap in HSE06 is 4.57 eV, and without phonons nothing is absorbed between the two.", "The transition across r²SCAN+rVV10's least direct gap, at the zone-boundary point k = (0.5, 0, 0), is allowed: its Kane energy 2|p|²/m is 1.15 eV, as a mean over polarisations.", "Some polarisation reaches 1 per μm at 4.59 eV, and at 4.77 eV all of them do, a spread of 0.18 eV. The first polarisation lies at 36° from c and the last at 31° from a, 75° apart.", "Up to 12 eV, the mean ε₂, smoothed by 0.1 eV, has peaks of 4.0 at 5.0 eV, 1.9 at 6.1 eV, 1.5 at 8.2 eV and 1.4 at 10.0 eV."]}, "run_times": {"this_property": ["HSE06 single point with band energies (69 atoms, 12 k-points, bands at 7 k-points): 39 s on 32 vCPUs (Intel Xeon).", "r²SCAN+rVV10 single point with independent-particle optics (69 atoms, 36 k-points, 18-point k-mesh for the optics, 266 bands, k·p interpolation between the k-points): 42 s on 16 vCPUs (AMD EPYC).", "r²SCAN+rVV10 single point with independent-particle optics (69 atoms, 36 k-points, 1 k-point for the optics, 101 empty bands): 27 s on 16 vCPUs (AMD EPYC).", "Together these used 39 vCPU-minutes."]}}